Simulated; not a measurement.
{"property": "core-level binding energies and their shifts (XPS)", "surface": "bare Ir(111)", "species": "ZrCl4 (zirconium tetrachloride), adsorbed whole. Its Zr is bonded to 2 Ir of the surface; 3 of its Cl are each bonded to 1 Ir of the surface.", "structure_from": "r²SCAN+rVV10 in our DFT code relaxed it, after a search with a learned potential. It's the lowest structure found in which the adsorbate stays whole, and its reactions, which may lead lower, weren't searched for. In that functional it lies at -2.41 eV from the clean slab and the free adsorbate.", "series": ["Core levels after adsorption of compounds of Zr on bare Ir(111), changing the ligands", "Core levels after adsorption of the compounds MCl4 on bare Ir(111), changing the central atom M", "Core levels after adsorption of ZrCl4 on the close-packed faces of bare metals, changing the metal"], "slab": "The slab was cut from the bulk crystal, with 4 atomic layers. The lowest 2 are held at the bulk's places. Here its cell has 64 Ir, Zr and 4 Cl in all, on 1.02 nm², which makes 0.98 of the added species per nm².", "definition": "A binding energy is the energy that takes one electron out of that atom's core shell, with the other electrons relaxed and the nuclei held, as in the main line of an X-ray photoelectron spectrum (XPS). It counts from the Fermi level. For a shift from a gas, the clean face's work function is added. A shift is this line less the other, so that a positive one is a higher binding energy. Its initial-state part is the change in the depth of the shell's Kohn–Sham level without a hole, and its final-state part is the rest, which is negative where the hole is better screened. Satellites, multiplets and vibrations are left out.", "method": "Plane-wave PAW DFT in VASP 6.6.1, in r²SCAN, RPBE and PBEsol, all on that one structure, with a cutoff of 450 eV, real-space projectors, Gaussian smearing of 0.15 eV, a shifted 3×3 mesh, and the Coulomb kernel cut off across the vacuum. The PAW files are Ir, Zr_sv and Cl_GW. Each energy is the difference of two self-consistent total energies, with and without the hole (ΔSCF). The hole is spherical and has no spin, and the rest of the core is frozen. The runs have no spin. The electron goes to the Fermi level. Our own classical correction, for a charge and its mirror image with the calculated dipole, takes out the repulsion of the hole's periodic images. Charges are Bader's, from critic2, and count the hole's own. They're only a rough guide to a shift, since a hole makes its atom's basin swell, and the border between two atoms of one element moves easily. So a species' gain of Bader electrons overstates what the hole draws from the slab, most of all where its atom is bonded to the surface. A bond here is a distance within about 0.4 Å of the sum of two covalent radii.", "scale": "The calculation gives only differences, so each functional is made to match one measured line of each element, which no shift depends on: Zr 3d5/2 at 178.8 eV from the Fermi level in zirconium (as given by the X-Ray Data Booklet); Cl 2p3/2 at 207.39 eV in HCl gas (as given by Beach, 1985); Ir 4f7/2 at 60.8 eV from the Fermi level in iridium (as given by the X-Ray Data Booklet).", "known_errors": "Our lab check was on faces of metals, clean and with atoms or small molecules. r²SCAN missed 19 measured shifts of the substrate's own top atoms by 0.07 eV on average, or 20% of their mean size (RPBE by 0.06 eV and PBEsol by 0.06 eV), and by 0.1 at most, and had the right sign in 15 of the 15 of 0.2 eV or more. It missed 34 binding energies by 0.20 eV on average, or 0.05% (RPBE by 0.26 eV and PBEsol by 0.27 eV), and by 0.7 at most. In a change of those from one species or surface to another it missed by 0.29 eV, or 23% of the changes' mean size. That met our own marks. It had no case like this one, with such a species on this sort of substrate, so these values' errors may be larger. A transition metal's own line in a compound is less sure: r²SCAN missed 6 measured shifts of Ti, Cr, Fe and Co between gases by 0.45 eV on average, or 18% (HSE06 by 0.30 eV). The scale of Zr is set in a metallic crystal, and carries over to other materials less well. On such scales r²SCAN's binding energies of gases were off from measurements by -0.1 to +0.1 eV for Sn, -1.2 to -0.3 eV for Ti, -1.1 to -0.3 eV for Cr, +0.3 to +0.4 eV for Fe and +0.2 to +0.9 eV for Co (at most 0.3%), and no other element was tested. A distance between such a line and another element's has that error too, and shifts between like compounds should be surer. On the molecules by which we chose the PAW files, r²SCAN's shifts differed on average from those of all-electron PySCF, whose whole core relaxes, by 0.05 eV for Zr (2%; 4 molecules; 0.05 eV in the final-state part alone) and 0.09 eV for Cl (3%; 7 molecules; 0.03 eV in the final-state part alone). No all-electron calculation has tested the frozen core of Ir. In tests on Al, Cu or Ru, a line moved by 0.02 eV on average and 0.07 at most with the holes twice as far apart, at the same coverage (6 holes, in PBEsol); by 0.01 eV on average and 0.02 at most with a finer k-mesh (6 holes, in PBEsol); by 0.04 eV on average and 0.14 at most with a cutoff of 600 eV and exact projectors (6 holes, in r²SCAN). At the top of a tall species the holes' distance moved one by 0.11 eV. No thicker slab of a metal was tested. No shift of a surface species from a free molecule was checked against measurements, and such a one also has the error of the face's vacuum level. The lines are for this coverage, and include the field of the species in the other cells. In three PBEsol tests outside metals, a quarter of the coverage moved a line by 0.14 to 0.37 eV, or 14 to 27% of the species' change to the vacuum level. A line also depends on its structure: bonds 0.02 Å shorter moved one molecule's Hf 4f by 0.22 eV.", "substrate": {"about": "Its own lines are of a hole in a supercell of 64 atoms of the bulk crystal, at the slab's calculated lattice. The scales' crystals have lattices of their own, so even a pure metal's line can differ a little from the one that sets its scale.", "binding_energy_eV": {"Ir 4f7/2": {"r²SCAN": 60.81, "RPBE": 60.81, "PBEsol": 60.81}}, "clean_face's_work_function_eV": {"r²SCAN": 5.56, "RPBE": 5.35, "PBEsol": 5.64}, "work_function_with_the_species_in_r²SCAN_eV": 5.59}, "lines": [{"line": "Zr 3d5/2", "atom": "Zr1", "which_is": "Zr in ZrCl4, bonded to 4 Cl, and to 2 Ir of the surface", "atoms_like_it_with_itself": 1, "bond_lengths_ang": {"Cl": [2.35, 2.51, 2.54, 2.54], "surface Ir": [2.52, 3.06]}, "height_over_the_clean_face's_outermost_heavy_atom_ang": 2.4, "binding_energy_eV": {"r²SCAN": 180.46, "RPBE": 180.31, "PBEsol": 180.24}, "shifts": [{"from": "free ZrCl4's Zr bonded to 4 Cl", "eV": {"r²SCAN": -3.33, "RPBE": -3.33, "PBEsol": -3.07}, "initial-state_part_in_r²SCAN_eV": -0.44, "final-state_part_in_r²SCAN_eV": -2.89}], "in_r²SCAN": {"bader_charge_without_and_with_the_hole_e": [2.13, 1.87], "species'_gain_of_bader_electrons_with_the_hole": 1.05, "correction_for_the_hole's_images_already_included_eV": 0.0}}, {"line": "Cl 2p3/2", "atom": "Cl2", "which_is": "Cl in ZrCl4, bonded to Zr, and to Ir of the surface", "atoms_like_it_with_itself": 3, "bond_lengths_ang": {"Zr": [2.54], "surface Ir": [2.45]}, "height_over_the_clean_face's_outermost_heavy_atom_ang": 2.5, "binding_energy_eV": {"r²SCAN": 198.26, "RPBE": 198.32, "PBEsol": 198.34}, "shifts": [{"from": "free ZrCl4's Cl bonded to Zr", "eV": {"r²SCAN": -2.18, "RPBE": -2.23, "PBEsol": -2.02}, "initial-state_part_in_r²SCAN_eV": 0.46, "final-state_part_in_r²SCAN_eV": -2.64}], "in_r²SCAN": {"bader_charge_without_and_with_the_hole_e": [-0.53, -0.01], "species'_gain_of_bader_electrons_with_the_hole": 0.6, "range_of_the_like_atoms'_initial-state_shifts_from_this_one_eV": [-0.01, 0.16], "correction_for_the_hole's_images_already_included_eV": -0.02}}, {"line": "Cl 2p3/2", "atom": "Cl3", "which_is": "Cl in ZrCl4, bonded to Zr", "atoms_like_it_with_itself": 1, "bond_lengths_ang": {"Zr": [2.35]}, "height_over_the_clean_face's_outermost_heavy_atom_ang": 4.0, "binding_energy_eV": {"r²SCAN": 198.0, "RPBE": 198.07, "PBEsol": 198.05}, "shifts": [{"from": "free ZrCl4's Cl bonded to Zr", "eV": {"r²SCAN": -2.43, "RPBE": -2.47, "PBEsol": -2.31}, "initial-state_part_in_r²SCAN_eV": -0.53, "final-state_part_in_r²SCAN_eV": -1.9}], "in_r²SCAN": {"bader_charge_without_and_with_the_hole_e": [-0.62, 0.04], "species'_gain_of_bader_electrons_with_the_hole": 0.64, "correction_for_the_hole's_images_already_included_eV": -0.12}}, {"line": "Ir 4f7/2", "atom": "Ir4", "which_is": "surface Ir bonded to 9 Ir, and to Cl and Zr of the species", "atoms_like_it_with_itself": 1, "bond_lengths_ang": {"Ir": "2.68 to 2.84", "species Cl": [2.45], "species Zr": [3.06]}, "height_over_the_clean_face's_outermost_heavy_atom_ang": 0.1, "binding_energy_eV": {"r²SCAN": 60.52, "RPBE": 60.52, "PBEsol": 60.54}, "shifts": [{"from": "the substrate's own line", "eV": {"r²SCAN": -0.29, "RPBE": -0.29, "PBEsol": -0.27}, "initial-state_part_in_r²SCAN_eV": -0.33, "final-state_part_in_r²SCAN_eV": 0.04}], "in_r²SCAN": {"bader_charge_without_and_with_the_hole_e": [-0.02, -0.16], "correction_for_the_hole's_images_already_included_eV": 0.0}}, {"line": "Ir 4f7/2", "atom": "Ir5", "which_is": "surface Ir bonded to 9 Ir, and to Cl of the species", "atoms_like_it_with_itself": 2, "bond_lengths_ang": {"Ir": "2.70 to 2.78", "species Cl": [2.45]}, "height_over_the_clean_face's_outermost_heavy_atom_ang": 0.1, "binding_energy_eV": {"r²SCAN": 60.57, "RPBE": 60.57, "PBEsol": 60.58}, "shifts": [{"from": "the substrate's own line", "eV": {"r²SCAN": -0.24, "RPBE": -0.24, "PBEsol": -0.23}, "initial-state_part_in_r²SCAN_eV": -0.27, "final-state_part_in_r²SCAN_eV": 0.03}], "in_r²SCAN": {"bader_charge_without_and_with_the_hole_e": [0.05, -0.1], "correction_for_the_hole's_images_already_included_eV": 0.0}}, {"line": "Ir 4f7/2", "atom": "Ir6", "which_is": "surface Ir bonded to 9 Ir, and to Zr of the species", "atoms_like_it_with_itself": 1, "bond_lengths_ang": {"Ir": "2.65 to 2.84", "species Zr": [2.52]}, "height_over_the_clean_face's_outermost_heavy_atom_ang": 0.0, "binding_energy_eV": {"r²SCAN": 60.43, "RPBE": 60.43, "PBEsol": 60.42}, "shifts": [{"from": "the substrate's own line", "eV": {"r²SCAN": -0.38, "RPBE": -0.38, "PBEsol": -0.38}, "initial-state_part_in_r²SCAN_eV": -0.57, "final-state_part_in_r²SCAN_eV": 0.19}], "in_r²SCAN": {"bader_charge_without_and_with_the_hole_e": [-0.43, -0.55], "correction_for_the_hole's_images_already_included_eV": 0.0}}], "agreement_of_the_functionals": {"shifts_whose_sign_they_agree_on": 6, "shifts_whose_sign_they_disagree_on": 0, "their_mean_span": "0.11 eV, or 7% of the shifts' mean size"}, "clean_face's_top_atoms'_binding_energies_in_r²SCAN_eV": ["Ir bonded to 9 Ir, 0.0 Å deep: 60.34", "Ir bonded to 12 Ir, 2.2 Å deep: 60.96"], "structure": {"about": "In Å, with z along the outward normal. The atoms with lines are numbered, and the rest of the species and the slab's nearest atoms follow.", "cell_ang": [[10.844, 0.0, 0.0], [-5.422, 9.391, 0.0], [0.0, 0.0, 21.0]], "atoms": ["Zr1 0.00 0.00 0.00", "Cl2 2.35 -0.94 0.12", "Cl3 -0.89 -1.53 1.56", "Ir4 0.98 1.74 -2.32", "Ir5 2.34 -0.69 -2.32", "Ir6 -0.44 -0.72 -2.38", "Cl -2.00 1.56 0.11", "Cl 1.25 2.18 0.08", "Ir -1.79 1.69 -2.33", "Ir -1.76 -3.02 -2.42", "Ir 2.32 4.06 -2.43", "Ir 0.96 0.12 -4.52", "Ir -1.75 0.12 -4.57", "Ir -3.14 -0.69 -2.42", "Ir -0.40 2.44 -4.53", "Ir -0.39 -2.24 -4.61", "Ir 3.68 -3.03 -2.43", "Ir 5.04 -0.67 -2.42", "Ir 0.93 -3.04 -2.43", "Ir 3.64 0.10 -4.56", "Ir 2.30 2.45 -4.58", "Ir -0.41 4.07 -2.43", "Ir 3.70 1.69 -2.43", "Ir 2.31 -2.22 -4.57", "Ir 6.35 1.68 -2.42"]}, "run_times": ["the ground state of a slab in VASP, in PBEsol and then RPBE and then r²SCAN (69 atoms): 1,883 s on 16 vCPUs (AMD EPYC).", "a core hole of a slab in VASP, in PBEsol and then RPBE and then r²SCAN, 6 runs (69 atoms): 1,821 to 4,584 s each on 16 vCPUs (AMD EPYC, Intel Xeon)."]}